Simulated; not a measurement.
{"formula": "Li4Ge9O20", "space_group": "C2", "property": "lattice thermal conductivity", "of": {"temperature_K": 300}, "method": {"name": "harmonic phonons by finite displacements in r²SCAN", "program": "Our DFT code for the forces and phonopy 4.13 for the interpolation, with our own scripts for the force constants and sums", "known_error": "In our tests of r²SCAN, 11 of 136 crystals with a measured structure had an imaginary mode, and in 7 crystals whose lowest mode was at 20i to 73i cm⁻¹, VASP's lay within 9 cm⁻¹ of it."}, "notes": ["The remaining notes are on the crystal's structure and ground state.", "The gap in r²SCAN is typically 20 to 30% too narrow, by our tests."], "caution": "Some of these results are doubtful; see the notes after them.", "structure": {"cell": {"a": 12.392, "b": 7.943, "c": 7.509, "beta": 90.58}, "sites": [["Li", "2a", 0, 0, 0], ["Li", "2a", 0, 0.3835, 0], ["Li", "4c", 0.1944, 0.7973, 0.6237], ["Ge", "2b", 0, 0.4357, 0.5], ["Ge", "4c", 0.0957, 0.0872, 0.3312], ["Ge", "4c", 0.0989, 0.6861, 0.24], ["Ge", "4c", 0.1525, 0.1644, 0.707], ["Ge", "4c", 0.2368, 0.5103, 0.9516], ["O", "4c", 0.0077, 0.1995, 0.7838], ["O", "4c", 0.0144, 0.5761, 0.6797], ["O", "4c", 0.0677, 0.8959, 0.2002], ["O", "4c", 0.1114, 0.9967, 0.5435], ["O", "4c", 0.1127, 0.5862, 0.0327], ["O", "4c", 0.1169, 0.3077, 0.4958], ["O", "4c", 0.1727, 0.9882, 0.8698], ["O", "4c", 0.1968, 0.3129, 0.8795], ["O", "4c", 0.2063, 0.6624, 0.3886], ["O", "4c", 0.221, 0.1379, 0.2282]], "relaxed_in": "r²SCAN", "starting_structure": "a calculated one from the Materials Project"}, "values": {"conductivity_W_per_m_K": null}, "ground_state": {"method": "r²SCAN", "program": "our DFT code", "energy_above_hull_meV_per_atom": 32, "magnetic_order": "none"}, "notes_on_the_results": {"notes": ["No conductivity was calculated, since the Boltzmann equation needs every phonon to be real.", "There are imaginary modes at 6 of the 6 wavevectors that were calculated. The lowest calculated mode is 104i cm⁻¹ at Γ. It has 81% of its kinetic energy on Li and 13% on O. Li moves furthest. So the crystal would distort at 0 K, unless zero-point motion prevents it. Heat can make such a structure stable, which harmonic phonons can't show."]}, "run_times": {"this_property": ["Our DFT code, r²SCAN single point, 452 runs: from 8 s (33 atoms, 48 k-points) to 60 s (66 atoms, 24 k-points) on 16 vCPUs, summing to 3.1 h.", "Our DFT code, r²SCAN DFPT permittivity and Born charges with their ground state (33 atoms, 3×3×3 k-mesh, further k-points of its own for the field's response): 30 s on 16 vCPUs (Intel Xeon).", "phonopy, phonon spectrum and thermal properties from given force constants (33 atoms): 41 s on 4 vCPUs (Intel Xeon).", "phonopy, phonon density of states from given force constants (33 atoms): 10 s on 4 vCPUs (Intel Xeon).", "Together these used 49 vCPU-hours."]}}